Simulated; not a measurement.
{"formula": "VMn2Ru3", "space_group": "P4/mmm", "property": "magnetic ground state among collinear orders", "method": {"name": "r²SCAN", "program": "dft", "known_error": "On metals of V to Ni other than oxides and halides in our tests, it told rightly whether a magnet has a net moment or is an antiferromagnet in 82 of 96, made strong magnets' net moments 14% too large on average, and gave moments to 13 of 22 that have no magnetic order. Its competing phases and elements may have used any of our builds. Put on one zero, their energies agreed within 0.13 meV per atom in nine of ten, but about one magnetic run in fifty ended in another state."}, "notes": ["The moments are spins alone, and a site's is that within a sphere whose radius is about 0.4 of its atom's shortest bond.", "A label such as Ru1 counts that element's sites, in the structure's order.", "Plain r²SCAN's moments in the antiferromagnetic metals that we tested were about right where the measured ones are large, but 1 to 2 μB too high where those are about 2 μB or less. Plain r²SCAN also gives moments, small or large, to many metals that have no magnetic order.", "r²SCAN's large moments on Mn made several metals' volumes over 5% too large in our tests."], "caution": "Some of these results are doubtful; see the notes after them.", "values": {"magnetic_order": "antiferromagnetic", "kind_of_order_is_decided_in_this_method": true, "net_moment_μB_per_formula_unit": 0.0, "site_moments_μB": {"Mn": [3.56, -3.56], "Ru1": [0.24, -0.24], "Ru2": [0.11, -0.11]}, "list_of_orders": [{"order": "the ground state's order (spins opposed in none of the Mn–Mn pairs at 2.94 Å, none at 3.00 Å, none at 6.01 Å and all at 6.04 Å)", "energy_meV_per_magnetic_atom": -18.2}, {"order": "parallel spins", "energy_meV_per_magnetic_atom": 0}, {"order": "spins opposed in all of the Mn–Mn pairs at 2.94 Å, half at 3.00 Å, none at 6.01 Å and all at 6.04 Å", "energy_meV_per_magnetic_atom": 55}, {"order": "spins opposed in all of the Mn–Mn pairs at 2.94 Å, half at 3.00 Å, none at 6.01 Å and none at 6.04 Å", "energy_meV_per_magnetic_atom": 65}]}, "structure": {"cell": {"a": 3.006, "c": 8.969}, "sites": [["V", "1a", 0, 0, 0], ["Mn", "2g", 0, 0, 0.3359], ["Ru", "1d", 0.5, 0.5, 0.5], ["Ru", "2h", 0.5, 0.5, 0.159]], "relaxed_in": "r²SCAN", "starting_structure": "a calculated one from the Alexandria database"}, "ground_state": {"method": "r²SCAN", "program": "dft", "energy_above_hull_meV_per_atom": 0}, "notes_on_the_results": {"notes": ["By their coarse meshes of k-points, the list's energies can be several meV off.", "Spins are parallel out to 5.17 Å, and opposed in 1/5 of the Mn–Mn pairs at 6.01 Å and in none at 6.69 Å. The spins form (001) layers 2.9 to 6.0 Å apart, two up and two down.", "This is the lowest state found from 12 collinear starts. The list's distances and energies, per Mn, are from rougher runs with fewer k-points, on the structure relaxed from parallel spins. With the two compared states relaxed and with the full k-points, this state lies 16.5 meV per Mn below parallel spins. The list leaves out further states, from +66 up."]}}